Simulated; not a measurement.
{"material": "monolayer MoSSe (Se side down) on ZrN(100)", "family": "contacts to monolayer semiconductors", "design": {"channel": "Se-down-MoSSe", "contact": "ZrN", "face": null}, "system": "monolayer MoSSe (Se side down) on ZrN(100)", "channel": "MoSSe (Se side down)", "contact": "ZrN", "contact_structure": "rock salt", "contact_face": "(100)", "method": "One unstrained sheet on a slab of the contact, relaxed in r²SCAN+rVV10 by our DFT code, with 0.1 eV of Gaussian smearing, from a structure that the learned potential PET-MAD had chosen and relaxed. The free sheet's HSE06 band edges, with spin–orbit shifts from r²SCAN in VASP, are placed by the electrostatic potential at the sheet's innermost atoms. The values are the cells' weighted mean.", "check_against_measurements": {"summary": "Against published spectra of 18 monolayers on clean conductors (such as those of Bruix et al.), hole barriers were 0.20 eV off (root mean square, and 0.64 at worst), and the change from one channel to another 0.13 eV off, while three monolayer transistors' electron barriers (Xing et al. and Liu et al.) were 0.16 to 0.63 eV under the calculated ones. The change from one contact to another is much less sure: in those spectra it was 0.23 eV off, no better than predicting no change (0.20), and in devices, mostly of thicker flakes that were calculated as one sheet, it was 0.34 eV off against 0.42, a gain that rests on one laboratory's series, with only 5 of 14 large calculated changes measured at half their size or more. One more measured contact gave no result, as its relaxation didn't settle. A later comparison, with one spectrum each of MoSSe, WSSe, PtTe₂, phosphorene, arsenene and PbI₂ (such as that of Sakano et al.), was worse: their hole barriers were 0.38 eV off (0.73 for phosphorene), and a change of channel 0.41 eV, against 0.73 for predicting none. Beyond those, only the dichalcogenides of Mo and W, PtSe₂, InSe and GaSe were compared. The other properties, the metallic compounds and most of the other contacts weren't.", "properties": {"electron barrier": {"bar": "missed, with an error of 0.23 eV in a change of contact in spectra, against 0.20 for predicting no change, though it met the bar in devices and, over all the spectra, for a change of channel", "least_change_taken_as_resolved": "0.45 eV"}, "hole barrier": {"bar": "missed, with an error of 0.23 eV in a change of contact in spectra, against 0.20 for predicting no change, though it met the bar in devices and, over all the spectra, for a change of channel", "least_change_taken_as_resolved": "0.45 eV"}}, "failed": {"a barrier's change between two contacts, against spectra": "an error in a change of 0.23 eV, against a bar of 0.40 and 0.20 for predicting no change, though it beat that against devices"}}, "limits": "This is an ideal, clean and static contact to an undoped sheet, unlike a metal that is evaporated straight onto one. The free sheet's edges are moved rigidly, which leaves out the contact's screening of the gap and the mixing of their states. Barriers read from transistors can be far lower. Only pure Fe, Co and Ni have spin, and no charge density wave is looked for, though a contact's free top layer can relax into one. The sheet can shift one thin slab's work function by up to about 0.3 eV.", "notes": ["its edges are moved with the potential at its middle, so once carriers enter a band that lies on one side, the barriers can be off by about 0.3 eV"], "caution": "Some of these results are doubtful; see the notes after them.", "definitions": "The electron barrier is the sheet's conduction edge less the Fermi level, and the hole barrier the Fermi level less its valence edge. The spacing is between the two facing planes of atoms. The work of separation parts the two without letting either relax.", "free_sheet": {"structure": "Janus 2H", "lattice_A": [3.237, 3.237], "ionisation_energy_eV": 5.588, "electron_affinity_eV": 3.641}, "values": {"electron_barrier_eV": 0.32, "hole_barrier_eV": 1.627, "work_function_of_slab_underside_eV": 2.164, "vacuum_level_change_on_adding_sheet_eV": 2.53, "rigid_work_of_separation_J_per_m2": 1.026, "spacing_between_outer_planes_A": 3.0}, "cells": [{"contact_thickness": "4 planes", "contact_strains": [0.0001, -0.0102], "area_A2": 72.58, "weight": 0.5, "values": {"electron_barrier_eV": 0.342, "hole_barrier_eV": 1.606, "work_function_of_slab_underside_eV": 2.119, "vacuum_level_change_on_adding_sheet_eV": 2.597, "rigid_work_of_separation_J_per_m2": 1.061, "spacing_between_outer_planes_A": 2.992}, "largest_force_eV_per_A": 0.03, "structure_from_learned_potential": {"cell_A": [[3.237, 0.0, 0.0], [0.0, 22.424, 0.0], [0.0, 0.0, 27.524]], "symbols": ["Mo", "S", "Se", "Mo", "S", "Se", "Mo", "S", "Se", "Mo", "S", "Se", "Mo", "S", "Se", "Mo", "S", "Se", "Mo", "S", "Se", "Mo", "S", "Se", "Zr", "Zr", "Zr", "Zr", "Zr", "Zr", "Zr", "N", "N", "N", "N", "N", "N", "N", "Zr", "Zr", "Zr", "Zr", "Zr", "Zr", "Zr", "N", "N", "N", "N", "N", "N", "N", "Zr", "Zr", "Zr", "Zr", "Zr", "Zr", "Zr", "N", "N", "N", "N", "N", "N", "N", "Zr", "Zr", "Zr", "Zr", "Zr", "Zr", "Zr", "N", "N", "N", "N", "N", "N", "N"], "positions_A": [[2.288, 14.546, 18.651], [2.317, 16.502, 20.083], [2.344, 16.333, 16.886], [3.941, 17.375, 18.51], [3.898, 19.278, 20.015], [3.876, 19.252, 16.827], [2.274, 20.225, 18.485], [2.307, 22.05, 20.08], [2.334, 22.169, 16.881], [3.931, 23.058, 18.59], [3.897, 24.82, 20.247], [3.877, 25.038, 17.023], [2.274, 25.847, 18.77], [2.299, 27.616, 20.433], [2.313, 27.808, 17.223], [3.922, 28.632, 18.948], [3.91, 30.471, 20.524], [3.9, 30.5, 17.294], [2.291, 31.401, 18.98], [2.306, 33.33, 20.442], [2.322, 33.176, 17.228], [3.927, 34.187, 18.853], [3.908, 36.15, 20.259], [3.888, 35.917, 17.034], [0.029, 19.221, 13.931], [-0.031, 16.026, 13.928], [0.023, 12.829, 13.925], [-0.006, 9.616, 13.914], [-0.007, 6.398, 13.914], [0.026, 3.188, 13.928], [-0.028, -0.011, 13.928], [1.622, 20.815, 13.959], [1.616, 17.626, 13.954], [1.625, 14.43, 13.962], [1.616, 11.224, 13.982], [1.625, 8.008, 13.992], [1.619, 4.791, 13.984], [1.625, 1.587, 13.961], [1.618, 20.822, 11.642], [1.618, 17.619, 11.642], [1.618, 14.416, 11.642], [1.618, 11.212, 11.642], [1.618, 8.009, 11.642], [1.618, 4.805, 11.642], [1.618, 1.602, 11.642], [0.0, 0.0, 11.751], [0.0, 19.221, 11.751], [0.0, 16.017, 11.751], [0.0, 12.814, 11.751], [0.0, 9.61, 11.751], [0.0, 6.407, 11.751], [0.0, 3.204, 11.751], [0.0, 0.0, 9.413], [0.0, 19.221, 9.413], [0.0, 16.017, 9.413], [0.0, 12.814, 9.413], [0.0, 9.61, 9.413], [0.0, 6.407, 9.413], [0.0, 3.204, 9.413], [1.618, 1.602, 9.335], [1.618, 20.822, 9.335], [1.618, 17.619, 9.335], [1.618, 14.416, 9.335], [1.618, 11.212, 9.335], [1.618, 8.009, 9.335], [1.618, 4.805, 9.335], [1.618, 1.602, 7.2], [1.618, 20.822, 7.2], [1.618, 17.619, 7.2], [1.618, 14.416, 7.2], [1.618, 11.212, 7.2], [1.618, 8.009, 7.2], [1.618, 4.805, 7.2], [0.0, 3.204, 7.0], [0.0, 0.0, 7.0], [0.0, 19.221, 7.0], [0.0, 16.017, 7.0], [0.0, 12.814, 7.0], [0.0, 9.61, 7.0], [0.0, 6.407, 7.0]]}, "structure_after_dft": {"cell_A": [[3.237, 0.0, 0.0], [0.0, 22.424, 0.0], [0.0, 0.0, 27.524]], "symbols": ["Mo", "S", "Se", "Mo", "S", "Se", "Mo", "S", "Se", "Mo", "S", "Se", "Mo", "S", "Se", "Mo", "S", "Se", "Mo", "S", "Se", "Mo", "S", "Se", "Zr", "Zr", "Zr", "Zr", "Zr", "Zr", "Zr", "N", "N", "N", "N", "N", "N", "N", "Zr", "Zr", "Zr", "Zr", "Zr", "Zr", "Zr", "N", "N", "N", "N", "N", "N", "N", "Zr", "Zr", "Zr", "Zr", "Zr", "Zr", "Zr", "N", "N", "N", "N", "N", "N", "N", "Zr", "Zr", "Zr", "Zr", "Zr", "Zr", "Zr", "N", "N", "N", "N", "N", "N", "N"], "positions_A": [[2.312, 14.567, 18.604], [2.344, 16.494, 20.065], [2.373, 16.379, 16.84], [3.962, 17.392, 18.528], [3.932, 19.284, 20.028], [3.909, 19.263, 16.815], [2.315, 20.223, 18.513], [2.338, 22.076, 20.061], [2.365, 22.148, 16.847], [3.955, 23.066, 18.575], [3.928, 24.86, 20.177], [3.905, 25.016, 16.939], [2.311, 25.86, 18.702], [2.329, 27.649, 20.322], [2.348, 27.803, 17.089], [3.948, 28.644, 18.84], [3.932, 30.492, 20.387], [3.919, 30.515, 17.152], [2.314, 31.424, 18.861], [2.328, 33.339, 20.32], [2.346, 33.207, 17.084], [3.946, 34.209, 18.754], [3.929, 36.147, 20.175], [3.905, 35.962, 16.929], [0.028, 19.224, 13.978], [-0.035, 16.029, 13.984], [0.024, 12.831, 13.987], [-0.005, 9.616, 13.977], [-0.019, 6.398, 13.975], [0.029, 3.188, 13.986], [-0.035, -0.009, 13.983], [1.615, 20.815, 13.945], [1.614, 17.626, 13.944], [1.62, 14.429, 13.952], [1.616, 11.221, 13.963], [1.621, 8.005, 13.977], [1.614, 4.791, 13.967], [1.621, 1.587, 13.957], [1.618, 20.822, 11.682], [1.618, 17.619, 11.682], [1.618, 14.416, 11.682], [1.618, 11.212, 11.682], [1.618, 8.009, 11.682], [1.618, 4.805, 11.682], [1.618, 1.602, 11.682], [0.0, 0.0, 11.793], [0.0, 19.221, 11.793], [0.0, 16.017, 11.793], [0.0, 12.814, 11.793], [0.0, 9.61, 11.793], [0.0, 6.407, 11.793], [0.0, 3.204, 11.793], [0.0, 0.0, 9.46], [0.0, 19.221, 9.46], [0.0, 16.017, 9.46], [0.0, 12.814, 9.46], [0.0, 9.61, 9.46], [0.0, 6.407, 9.46], [0.0, 3.204, 9.46], [1.618, 1.602, 9.378], [1.618, 20.822, 9.378], [1.618, 17.619, 9.378], [1.618, 14.416, 9.378], [1.618, 11.212, 9.378], [1.618, 8.009, 9.378], [1.618, 4.805, 9.378], [1.618, 1.602, 7.243], [1.618, 20.822, 7.243], [1.618, 17.619, 7.243], [1.618, 14.416, 7.243], [1.618, 11.212, 7.243], [1.618, 8.009, 7.243], [1.618, 4.805, 7.243], [0.0, 3.204, 7.093], [0.0, 0.0, 7.093], [0.0, 19.221, 7.093], [0.0, 16.017, 7.093], [0.0, 12.814, 7.093], [0.0, 9.61, 7.093], [0.0, 6.407, 7.093]]}}, {"contact_thickness": "5 planes", "contact_strains": [0.0001, -0.0102], "area_A2": 72.58, "weight": 0.5, "values": {"electron_barrier_eV": 0.299, "hole_barrier_eV": 1.648, "work_function_of_slab_underside_eV": 2.209, "vacuum_level_change_on_adding_sheet_eV": 2.464, "rigid_work_of_separation_J_per_m2": 0.99, "spacing_between_outer_planes_A": 3.008}, "largest_force_eV_per_A": 0.019, "structure_from_learned_potential": {"cell_A": [[3.237, 0.0, 0.0], [0.0, 22.424, 0.0], [0.0, 0.0, 29.852]], "symbols": ["Mo", "S", "Se", "Mo", "S", "Se", "Mo", "S", "Se", "Mo", "S", "Se", "Mo", "S", "Se", "Mo", "S", "Se", "Mo", "S", "Se", "Mo", "S", "Se", "Zr", "Zr", "Zr", "Zr", "Zr", "Zr", "Zr", "N", "N", "N", "N", "N", "N", "N", "Zr", "Zr", "Zr", "Zr", "Zr", "Zr", "Zr", "N", "N", "N", "N", "N", "N", "N", "Zr", "Zr", "Zr", "Zr", "Zr", "Zr", "Zr", "N", "N", "N", "N", "N", "N", "N", "Zr", "Zr", "Zr", "Zr", "Zr", "Zr", "Zr", "N", "N", "N", "N", "N", "N", "N", "Zr", "Zr", "Zr", "Zr", "Zr", "Zr", "Zr", "N", "N", "N", "N", "N", "N", "N"], "positions_A": [[2.286, 20.927, 20.951], [2.317, 22.883, 22.382], [2.344, 22.718, 19.188], [3.941, 23.76, 20.811], [3.898, 25.656, 22.323], [3.875, 25.642, 19.136], [2.274, 26.609, 20.797], [2.307, 28.424, 22.402], [2.334, 28.56, 19.202], [3.931, 29.439, 20.916], [3.897, 31.194, 22.581], [3.877, 31.423, 19.357], [2.273, 32.225, 21.107], [2.295, 33.995, 22.77], [2.309, 34.184, 19.562], [3.918, 35.01, 21.284], [3.906, 36.856, 22.852], [3.897, 36.872, 19.623], [2.288, 37.78, 21.304], [2.301, 39.718, 22.755], [2.317, 39.547, 19.544], [3.922, 40.568, 21.162], [3.905, 42.535, 22.56], [3.885, 42.292, 19.338], [0.024, 19.236, 16.234], [-0.007, 16.023, 16.22], [-0.006, 12.806, 16.22], [0.025, 9.595, 16.234], [-0.028, 6.395, 16.235], [0.03, 3.204, 16.24], [-0.031, 0.009, 16.236], [1.625, 20.837, 16.282], [1.617, 17.632, 16.302], [1.624, 14.416, 16.314], [1.619, 11.198, 16.308], [1.625, 7.994, 16.283], [1.622, 4.797, 16.279], [1.616, 1.608, 16.274], [1.618, 20.822, 13.974], [1.618, 17.619, 13.974], [1.618, 14.416, 13.974], [1.618, 11.212, 13.974], [1.618, 8.009, 13.974], [1.618, 4.805, 13.974], [1.618, 1.602, 13.974], [0.0, 0.0, 14.03], [0.0, 19.221, 14.03], [0.0, 16.017, 14.03], [0.0, 12.814, 14.03], [0.0, 9.61, 14.03], [0.0, 6.407, 14.03], [0.0, 3.204, 14.03], [0.0, 0.0, 11.688], [0.0, 19.221, 11.688], [0.0, 16.017, 11.688], [0.0, 12.814, 11.688], [0.0, 9.61, 11.688], [0.0, 6.407, 11.688], [0.0, 3.204, 11.688], [1.618, 1.602, 11.687], [1.618, 20.822, 11.687], [1.618, 17.619, 11.687], [1.618, 14.416, 11.687], [1.618, 11.212, 11.687], [1.618, 8.009, 11.687], [1.618, 4.805, 11.687], [1.618, 1.602, 9.405], [1.618, 20.822, 9.405], [1.618, 17.619, 9.405], [1.618, 14.416, 9.405], [1.618, 11.212, 9.405], [1.618, 8.009, 9.405], [1.618, 4.805, 9.405], [0.0, 3.204, 9.37], [0.0, 0.0, 9.37], [0.0, 19.221, 9.37], [0.0, 16.017, 9.37], [0.0, 12.814, 9.37], [0.0, 9.61, 9.37], [0.0, 6.407, 9.37], [0.0, 3.204, 7.207], [0.0, 0.0, 7.207], [0.0, 19.221, 7.207], [0.0, 16.017, 7.207], [0.0, 12.814, 7.207], [0.0, 9.61, 7.207], [0.0, 6.407, 7.207], [1.618, 4.805, 7.0], [1.618, 1.602, 7.0], [1.618, 20.822, 7.0], [1.618, 17.619, 7.0], [1.618, 14.416, 7.0], [1.618, 11.212, 7.0], [1.618, 8.009, 7.0]]}, "structure_after_dft": {"cell_A": [[3.237, 0.0, 0.0], [0.0, 22.424, 0.0], [0.0, 0.0, 29.852]], "symbols": ["Mo", "S", "Se", "Mo", "S", "Se", "Mo", "S", "Se", "Mo", "S", "Se", "Mo", "S", "Se", "Mo", "S", "Se", "Mo", "S", "Se", "Mo", "S", "Se", "Zr", "Zr", "Zr", "Zr", "Zr", "Zr", "Zr", "N", "N", "N", "N", "N", "N", "N", "Zr", "Zr", "Zr", "Zr", "Zr", "Zr", "Zr", "N", "N", "N", "N", "N", "N", "N", "Zr", "Zr", "Zr", "Zr", "Zr", "Zr", "Zr", "N", "N", "N", "N", "N", "N", "N", "Zr", "Zr", "Zr", "Zr", "Zr", "Zr", "Zr", "N", "N", "N", "N", "N", "N", "N", "Zr", "Zr", "Zr", "Zr", "Zr", "Zr", "Zr", "N", "N", "N", "N", "N", "N", "N"], "positions_A": [[2.308, 20.939, 20.912], [2.342, 22.873, 22.362], [2.371, 22.752, 19.149], [3.96, 23.774, 20.824], [3.926, 25.66, 22.325], [3.903, 25.645, 19.116], [2.308, 26.6, 20.811], [2.336, 28.446, 22.366], [2.364, 28.537, 19.16], [3.954, 29.448, 20.886], [3.924, 31.226, 22.502], [3.902, 31.405, 19.265], [2.305, 32.233, 21.03], [2.323, 34.017, 22.658], [2.339, 34.181, 19.431], [3.942, 35.019, 21.179], [3.929, 36.868, 22.726], [3.917, 36.885, 19.492], [2.311, 37.796, 21.197], [2.324, 39.719, 22.646], [2.34, 39.573, 19.416], [3.941, 40.584, 21.077], [3.924, 42.528, 22.487], [3.901, 42.33, 19.248], [0.026, 19.239, 16.27], [-0.007, 16.023, 16.258], [-0.015, 12.806, 16.256], [0.03, 9.594, 16.27], [-0.04, 6.397, 16.265], [0.034, 3.206, 16.262], [-0.039, 0.012, 16.266], [1.62, 20.835, 16.285], [1.616, 17.63, 16.294], [1.621, 14.415, 16.309], [1.614, 11.2, 16.3], [1.62, 7.994, 16.29], [1.614, 4.796, 16.277], [1.614, 1.608, 16.276], [1.618, 20.822, 14.013], [1.618, 17.619, 14.013], [1.618, 14.416, 14.013], [1.618, 11.212, 14.013], [1.618, 8.009, 14.013], [1.618, 4.805, 14.013], [1.618, 1.602, 14.013], [0.0, 0.0, 14.04], [0.0, 19.221, 14.04], [0.0, 16.017, 14.04], [0.0, 12.814, 14.04], [0.0, 9.61, 14.04], [0.0, 6.407, 14.04], [0.0, 3.204, 14.04], [0.0, 0.0, 11.72], [0.0, 19.221, 11.72], [0.0, 16.017, 11.72], [0.0, 12.814, 11.72], [0.0, 9.61, 11.72], [0.0, 6.407, 11.72], [0.0, 3.204, 11.72], [1.618, 1.602, 11.725], [1.618, 20.822, 11.725], [1.618, 17.619, 11.725], [1.618, 14.416, 11.725], [1.618, 11.212, 11.725], [1.618, 8.009, 11.725], [1.618, 4.805, 11.725], [1.618, 1.602, 9.441], [1.618, 20.822, 9.441], [1.618, 17.619, 9.441], [1.618, 14.416, 9.441], [1.618, 11.212, 9.441], [1.618, 8.009, 9.441], [1.618, 4.805, 9.441], [0.0, 3.204, 9.432], [0.0, 0.0, 9.432], [0.0, 19.221, 9.432], [0.0, 16.017, 9.432], [0.0, 12.814, 9.432], [0.0, 9.61, 9.432], [0.0, 6.407, 9.432], [0.0, 3.204, 7.255], [0.0, 0.0, 7.255], [0.0, 19.221, 7.255], [0.0, 16.017, 7.255], [0.0, 12.814, 7.255], [0.0, 9.61, 7.255], [0.0, 6.407, 7.255], [1.618, 4.805, 7.081], [1.618, 1.602, 7.081], [1.618, 20.822, 7.081], [1.618, 17.619, 7.081], [1.618, 14.416, 7.081], [1.618, 11.212, 7.081], [1.618, 8.009, 7.081]]}}], "notes_on_the_results": {"notes": ["the sheet is polar, so its ionisation energy and affinity are those of the side that faces the contact; on the free sheet's far side the vacuum level differs from that side's by +0.74 eV, in r²SCAN", "the sheet is chemically bound, by over 1 J/m², so mixed states may lie in its gap, and the barriers only say where the free sheet's edges would lie"]}, "run_times": ["starting structure from the learned potential PET-MAD, 2 runs (80 to 94 atoms): 43 to 56 s each on 16 vCPUs (AMD EPYC).", "r²SCAN+rVV10 relaxation in our DFT code, 2 runs (80 to 94 atoms): 529 to 746 s each on 16 vCPUs (AMD EPYC).", "r²SCAN+rVV10 single point in our DFT code, 2 runs (80 to 94 atoms): 95 to 152 s each on 60 vCPUs (AMD EPYC).", "r²SCAN+rVV10 single points on the whole and its two parts in our DFT code, 2 runs (80 to 94 atoms): 257 to 364 s each on 16 vCPUs (AMD EPYC)."]}